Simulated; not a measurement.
{"formula": "AgIn2AsS2", "space_group": "I-4m2", "property": "self-trapping of a carrier as a small polaron", "of": {"carrier": "hole"}, "method": {"name": "r²SCAN+rVV10 supercell at one k-point, searched from several distortions in PBEsol, with the carrier's self-interaction avoided by taking its energy from an orbital of the distorted, neutral cell and its forces from a run with a twentieth of it", "program": "VASP 6.6.1, with our DFT code for the permittivities", "known_error": "In 34 cases in oxides and halides, of which only three were free holes, it agreed with measurement on whether a carrier traps itself."}, "notes": ["A starting distortion around a single atom was calculated for S, Ag and As, and for no other element.", "The remaining notes are on the crystal's structure and ground state.", "r²SCAN+rVV10 puts Cu's and Ag's filled d levels too high, so such a compound's gap is typically 0.6 to 1.1 eV too narrow, and can close."], "structure": {"cell": {"a": 4.153, "c": 17.762}, "sites": [["Ag", "2a", 0, 0, 0], ["In", "4e", 0, 0, 0.3378], ["As", "2c", 0, 0.5, 0.25], ["S", "4f", 0, 0.5, 0.5826]], "relaxed_in": "r²SCAN+rVV10", "starting_structure": "a calculated one, made by putting other elements into a structure from the Materials Project or the Crystallography Open Database and relaxing it with the learned potential PET-OMat"}, "values": {"trapping_energy_eV": 0.0}, "ground_state": {"method": "r²SCAN+rVV10", "program": "our DFT code", "energy_above_hull_meV_per_atom": 54, "magnetic_order": "none"}, "notes_on_the_results": {"notes": ["The supercell has 54 atoms, and its images lie 12.5 Å apart. In that cell, at one mean-value k-point, away from Γ, VASP relaxed five starting distortions with PBEsol, in which none bound the hole, and then the likeliest of them with r²SCAN+rVV10. In r²SCAN+rVV10, at that k-point, the undistorted cell's highest filled orbital is 44% on S, 36% on Ag, 15% on As and 5% on In, counting only what lies within spheres about the atoms.", "No self-trapped hole was found. From the likeliest starting structure it spread too far to count as localised in both functionals, even when the forces that it exerts on the atoms were artificially increased. So the trapping energy is given as 0. A large polaron, wider than the cell, isn't ruled out."]}, "run_times": {"this_property": ["Our DFT code, r²SCAN single point, 2 runs (6 atoms): 6 s (64 k-points) and 10 s (243 k-points) on 4 vCPUs (Intel Xeon).", "Our DFT code, r²SCAN single point with band energies, 3 runs (6 atoms, 144 k-points): from 9 s (bands at 3 k-points) to 32 s (bands at 87 k-points) on 4 vCPUs, summing to 57 s.", "Our DFT code, r²SCAN DFPT permittivity and Born charges with their ground state (6 atoms, 64 k-points): 3.4 min on 4 vCPUs (AMD EPYC).", "Our DFT code, r²SCAN DFPT Γ-point phonons with their ground state (6 atoms, 64 k-points): 12 min on 4 vCPUs (AMD EPYC)."]}}